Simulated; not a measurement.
{"material": "P2₁/c La₂SiO₅(010) on Im-3m Mo(100)", "what": "A dielectric film's permittivity, and the inverse capacitance of its ideal interface, calculated in r²SCAN+rVV10", "check_against_measurements": "The interface capacitance from this method failed its check against measurements, so it is only an ideal, abrupt interface's and shouldn't be taken for a real device's. On six measured capacitors it did worse than guessing, being about 60 m²/F too low for two of amorphous Al₂O₃, for which sapphire stood in, and from 7 too low to 9 too high for the others. The permittivities were far better than guessing, but also missed the bars that were set beforehand: the static one through a few crystals with soft modes, and the electronic one narrowly.", "cell": {"method": "Both lattices are from r²SCAN+rVV10 in VASP, and the electrode is strained to fit the film. This is the pair's smallest fit, whose faces needn't be those that would grow. The learned potential PET-MAD, with D3's dispersion, relaxed 32 placings and chose the endings and how the two lie. r²SCAN+rVV10 in our DFT code then relaxed the stack to 0.01 eV/Å, within any symmetry that it nearly had, and with the electrode's last 3 Å held where that potential left it. The DFT runs have no spin. It wasn't searched for unstable modes, and nothing tests whether the two would react.", "film": {"bulk_lattice_lengths_A": [9.279, 7.502, 7.012], "atoms": 112, "thickness_between_outer_atoms_A": 25.8, "plane_at_the_interface_before_relaxing": "1 O"}, "electrode": {"bulk_lattice_lengths_A": [3.149, 3.149, 3.149], "atoms": 42, "thickness_between_outer_atoms_A": 9.1, "plane_at_the_interface_before_relaxing": "6 Mo", "strain_in_the_plane": "+4.3% and −0.6%"}, "shortest_distance_across": "2.13 Å, from the electrode's Mo to the film's O"}, "definitions": "The permittivity is along the film's normal. For a film of thickness t, 1/C per area is t/(ε ε₀) plus this one interface's inverse capacitance, and a capacitor's other interface adds its own. t counts from where the film would begin if all its atoms had the density of its middle, and each Å by which that plane is moved into the film adds 11.29/ε m²/F. A negative value only means that the film acts thinner than t. The added oxide thickness is the same quantity in Å of SiO₂. The electrode's imperfect screening is included. A small part of that, the Fermi level's rise within its bands, was worked out from its levels outside the program. Here t counts from 1.39 Å above the electrode's highest atom. Our DFT code's own output counts t from the input's dielectric_boundary, midway between the two sides, and lacks that small part, so it prints another value.", "with_relaxed_ions": {"method": "r²SCAN+rVV10, on 4×3 k-points with 0.15 eV of Gaussian smearing. A charged sheet over the film draws in 3×10¹² electrons per cm², and the values come from a straight line through the potential's change in the film. The ions relax in its field, at 0 K, with the film free along its normal and in shear but clamped in its plane. Constant forces cancel those that the first relaxation left.", "program": "Our DFT code (PAW, 500 eV)", "known_error": "The permittivity was a median of 4% from measurements at room temperature, on 39 crystals, but four of the five measured above 30 came out 18 to 110% too high. The inverse capacitance failed its check, and in trials on about 40 stacks a thicker film, a tighter relaxation or an electrode's finer k-mesh moved it by up to 0.8 m²/F, but for one that then fell into another structure.", "warnings": ["Some of these results are doubtful; see the notes after them."], "errors_from_the_lines_bend_and_any_leak_alone": {"permittivity": 0.5, "inverse_capacitance_m2_per_F": 0.4}, "static_permittivity": 14.7, "inverse_interface_capacitance_m2_per_F": -0.4, "added_oxide_thickness_A": -0.2, "notes_on_the_results": {"warnings": ["The gate stack's results may be inaccurate because the permittivity varies by 3.6% near the middle of the film. Use a thicker film of one material."]}}, "with_frozen_ions": {"method": "r²SCAN+rVV10, on 4×3 k-points with 0.15 eV of Gaussian smearing. A charged sheet over the film draws in 3×10¹² electrons per cm², and the values come from a straight line through the potential's change in the film. The ions are frozen.", "program": "Our DFT code (PAW, 500 eV)", "known_error": "The permittivity was 5% too high on average, against 36 measured crystals. This inverse capacitance wasn't compared with measurements. A k-mesh twice as fine moved it by up to 0.3 m²/F on ten electrodes. VASP repeated it within 0.5 on five of the six stacks that had a value in both codes.", "errors_from_the_lines_bend_and_any_leak_alone": {"permittivity": 0.01, "inverse_capacitance_m2_per_F": 0.1}, "electronic_permittivity": 3.66, "inverse_interface_capacitance_m2_per_F": -1.3, "added_oxide_thickness_A": -0.4}, "bulk_crystal": {"method": "The dielectric response of the film's bulk crystal in r²SCAN+rVV10, along the film's normal, at 0 K and in a fixed cell", "program": "our DFT code", "known_error": "Against measurements, the electronic value was 5% too high on average (41 crystals). The static one was a median of 5% off (43), but up to 60% too high where a mode is soft, and over three times too high in rutile.", "pressure_at_this_lattice_GPa": 0.1, "static_permittivity": 14.5, "electronic_permittivity": 3.65}, "structure": {"about": "As relaxed above. The first 112 atoms are the film's.", "cell_in_the_plane_A": [[7.012, 0.0], [-2.962, 8.794]], "symbols": "O La O O La Si O O O O Si La O O La O O La O O La Si O O O O Si La O O La O O La O O La Si O O O O Si La O O La O O La O O La Si O O O O Si La O O La O O La O O La Si O O O O Si La O O La O O La O O La Si O O O O Si La O O La O O La O O La Si O O O O Si La O O La O Mo Mo Mo Mo Mo Mo Mo Mo Mo Mo Mo Mo Mo Mo Mo Mo Mo Mo Mo Mo Mo Mo Mo Mo Mo Mo Mo Mo Mo Mo Mo Mo Mo Mo Mo Mo Mo Mo Mo Mo Mo Mo", "positions_A": "-0.13 3.75 42.50; 1.06 5.49 41.46; -0.06 1.10 41.72; 1.14 7.81 41.70; -1.00 8.62 41.61; -0.24 2.67 41.34; -1.10 6.29 41.15; 3.41 5.42 40.88; 0.95 3.13 40.28; 5.42 2.67 40.35; 4.67 6.12 40.12; 5.28 0.19 40.05; 2.94 0.98 39.91; 4.44 7.72 39.75; 3.21 3.41 39.45; 4.96 5.24 38.79; 1.39 5.26 38.88; -0.34 3.42 38.12; 1.08 7.80 38.07; 6.49 1.03 38.01; 1.71 0.11 37.96; 1.23 6.24 37.62; 1.84 2.60 37.47; 4.33 3.16 37.22; -0.02 5.70 36.71; 2.47 6.22 36.54; 3.05 2.61 36.35; 2.55 8.72 36.15; -2.19 7.83 36.10; 3.22 1.03 36.00; 4.67 5.40 35.88; 2.84 3.57 35.08; -0.65 3.61 35.18; 1.17 5.41 34.42; 6.74 1.07 34.31; 1.33 7.81 34.24; -0.95 8.69 34.20; -0.46 2.65 33.90; -1.04 6.23 33.80; 3.49 5.64 33.57; 0.79 3.21 33.01; 5.33 2.62 32.80; 4.75 6.19 32.69; 5.24 0.14 32.38; 2.97 1.02 32.34; -2.44 7.77 32.28; 3.13 3.44 32.15; 4.97 5.24 31.42; 1.47 5.25 31.43; -0.37 3.45 30.70; 1.07 7.77 30.55; 6.48 1.02 30.51; 1.73 0.14 30.47; 1.25 6.19 30.15; 1.83 2.61 30.06; 4.31 3.21 29.83; -0.01 5.63 29.28; 2.47 6.23 29.05; 3.04 2.65 28.96; 2.56 8.71 28.64; -2.19 7.81 28.60; 3.23 1.07 28.55; 4.67 5.39 28.40; 2.83 3.60 27.68; -0.67 3.60 27.69; 1.17 5.40 26.96; 6.74 1.08 26.82; 1.32 7.82 26.77; -0.94 8.70 26.73; -0.46 2.66 26.42; -1.03 6.22 26.29; 3.50 5.62 26.09; 0.80 3.22 25.54; 5.34 2.62 25.31; 4.75 6.19 25.20; 5.24 0.15 24.91; 2.97 1.02 24.87; -2.45 7.77 24.81; 3.13 3.43 24.68; 4.94 5.25 23.91; 1.47 5.26 23.97; -0.37 3.44 23.21; 1.09 7.82 23.10; 6.49 1.02 23.03; 1.73 0.11 22.97; 1.25 6.24 22.72; 1.83 2.59 22.62; 4.31 3.14 22.37; -0.04 5.72 21.86; 2.45 6.26 21.59; 3.03 2.62 21.50; 2.57 8.76 21.16; -2.21 7.82 21.11; 3.18 1.06 21.01; 4.64 5.41 21.03; 2.80 3.64 20.28; -0.58 3.60 20.40; 1.11 5.41 19.59; -0.11 1.09 19.38; 1.34 7.83 19.26; -0.94 8.66 19.12; -0.44 2.68 19.07; -1.14 6.25 18.97; 3.42 5.51 18.58; 0.77 3.31 18.17; 5.16 2.53 18.27; 4.72 6.09 17.80; 5.35 0.21 17.52; 3.08 0.86 17.18; 4.44 7.61 17.25; 3.06 3.24 17.49; -1.72 5.07 16.68; 3.43 8.04 6.00; -1.49 8.77 7.31; 3.43 8.04 8.95; -1.49 8.78 10.48; 3.42 8.07 12.04; -1.49 8.79 13.63; 3.69 7.73 15.08; 4.91 3.64 6.00; -0.01 4.37 7.31; 4.91 3.64 8.95; -0.01 4.37 10.46; 4.90 3.61 12.01; 0.01 4.32 13.56; 4.94 3.79 14.98; 0.73 2.17 6.00; 2.82 2.91 7.31; 0.73 2.17 8.95; 2.82 2.90 10.48; 0.73 2.16 12.01; 2.82 2.89 13.66; 0.62 2.20 14.97; 3.56 0.71 6.00; 5.65 1.44 7.31; 3.56 0.71 8.95; 5.65 1.44 10.49; 3.55 0.73 12.02; 5.63 1.43 13.67; 3.40 0.77 15.08; -0.75 6.57 6.00; 1.34 7.30 7.31; -0.75 6.57 8.95; 1.34 7.32 10.47; -0.75 6.59 12.05; 1.33 7.42 13.60; -0.66 6.20 15.09; 2.08 5.10 6.00; 4.17 5.84 7.31; 2.08 5.11 8.95; 4.17 5.84 10.46; 2.07 5.11 12.02; 4.16 5.83 13.53; 1.97 5.46 14.95"}, "run_times": ["structure search with the learned potential PET-MAD and D3 (154 atoms): 326 s on 16 vCPUs (AMD EPYC).", "r²SCAN+rVV10 relaxation of the stack in our DFT code (154 atoms): 1,138 s on 32 vCPUs (AMD EPYC).", "r²SCAN+rVV10 gating of the stack with frozen ions in our DFT code (154 atoms): 761 s on 32 vCPUs (AMD EPYC).", "r²SCAN+rVV10 gating of the stack with relaxed ions in our DFT code (154 atoms): 3,721 s on 60 vCPUs (Intel Xeon).", "r²SCAN+rVV10 dielectric response of the bulk crystal in our DFT code (32 atoms): 319 s on 16 vCPUs (AMD EPYC)."]}